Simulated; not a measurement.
{"formula": "CuRu2O6", "space_group": "P4_2/mnm", "property": "magnetic moments under pressure", "method": {"name": "r²SCAN, from cells of slightly less and more volume with the shape and atoms relaxed, at 0 K", "program": "dft", "known_error": "In our tests of r²SCAN on three strongly magnetic metals, the net moment's fall with pressure was within 12% of the measured one in two of them, but three times too small in YFe₂, and in 29 crystals whose d ln m/d ln V was 1 or more, another meta-GGA found no magnetic order in half, and typically differed by a factor of two in the rest."}, "notes": ["The remaining notes are on the crystal's structure and ground state.", "Without a U, r²SCAN can turn an insulating oxide or halide with moments into a metal.", "r²SCAN can give a metal moments that are too large, or that the real one lacks, and can choose the wrong order."], "caution": "The crystal's structure or ground state is in some doubt; see the notes after the results.", "structure": {"cell": {"a": 4.546, "c": 9.036}, "sites": [["Cu", "2a", 0, 0, 0], ["Ru", "4e", 0, 0, 0.3313], ["O", "4f", 0.3133, 0.3133, 0], ["O", "8j", 0.3011, 0.3011, 0.3286]], "relaxed_in": "r²SCAN", "starting_structure": "a guess, made by putting other elements into another crystal's structure, and relaxing or resizing it with learned potentials"}, "values": {"log_moment_slope_with_log_volume": 1.31, "hydrostatic_bulk_modulus_GPa": 195}, "ground_state": {"method": "r²SCAN", "program": "dft", "energy_above_hull_meV_per_atom": 0, "magnetic_order": "ferrimagnetic"}, "notes_on_the_results": {"notes": ["With 2% less and more volume (steps of 0.02 in ln V), and the shape and atoms relaxed, in the same magnetic order, the pressure changes by +4.13 and −3.68 GPa, which is a bulk modulus of 195 GPa. Each 1% of volume changes a by 0.46% and c by 0.08%.", "The integral of the spin density's size, which is 0.49 μB per atom, changes by −2.84% when squeezed and by +2.41% when stretched, so d ln m/d ln V is 1.31. The net moment changes by +0.010 and −0.007 μB per formula unit.", "The remaining notes are on the crystal's structure and ground state.", "In its magnetic order, a distortion shifts atoms by up to 0.01 Å, which is averaged out in the structure that is given.", "The ground state leaves out spin–orbit coupling, which is strong on Ru, and can change or remove the moments, and with them the order and any gap."]}, "run_times": {"this_property": ["r²SCAN relaxation in a fixed cell, 5 runs (36 atoms, 243 k-points, spin-polarised): from 2.1 min (3 steps) to 3.8 min (5 steps) on 16 vCPUs (AMD EPYC), summing to 14 min."]}}